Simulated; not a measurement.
{"formula": "K4Y3MnS8", "space_group": "R-3m", "property": "magnetic ground state among collinear orders", "method": {"name": "r²SCAN+rVV10", "program": "dft", "known_error": "On metals of V to Ni other than oxides and halides in our tests, it told rightly whether a magnet has a net moment or is an antiferromagnet in 82 of 96, made strong magnets' net moments 14% too large on average, and gave moments to 13 of 22 that have no magnetic order. Its competing phases and elements may have used any of our builds. Put on one zero, their energies agreed within 0.13 meV per atom in nine of ten, but about one magnetic run in fifty ended in another state."}, "notes": ["The moments are spins alone, and a site's is that within a sphere whose radius is about 0.4 of its atom's shortest bond.", "A label such as S2 counts that element's sites, in the structure's order.", "The polarisation is averaged over about 0.1 eV.", "Without a U, r²SCAN+rVV10 can turn an insulating sulfide or selenide with moments into a metal, as r²SCAN did GaV₄S₈ in our tests, though most such metals had no gap in HSE06 either.", "r²SCAN+rVV10 can give a metal moments that are too large, or that the real one lacks, and can choose the wrong order."], "caution": "Some of these results are doubtful; see the notes after them.", "structure": {"cell": {"a": 7.891, "c": 21.784}, "sites": [["K", "3a", 0, 0, 0], ["K", "9e", 0.5, 0, 0], ["Y", "9d", 0.5, 0, 0.5], ["Mn", "3b", 0, 0, 0.5], ["S", "6c", 0, 0, 0.2357], ["S", "18h", 0.1582, 0.8418, 0.5658]], "relaxed_in": "r²SCAN+rVV10", "starting_structure": "a calculated one from the Alexandria database"}, "values": {"magnetic_order": "ferromagnetic", "kind_of_order_is_decided_in_this_method": false, "net_moment_μB_per_formula_unit": 4.0, "magnetisation_T": 0.12, "site_moments_μB": {"Mn": 4.01, "S2": -0.04}, "spin_polarisation_at_fermi_level_percent": 100, "whole_band_gap_of_the_insulating_spin_eV": 2.37, "list_of_orders": [{"order": "parallel spins", "energy_meV_per_magnetic_atom": 0}, {"order": "spins opposed in none of the Mn–Mn pairs at 7.89 Å and all at 8.57 Å", "energy_meV_per_magnetic_atom": 1.5}, {"order": "spins opposed in 1/3 of the Mn–Mn pairs at 7.89 Å and 1/6 at 8.57 Å", "energy_meV_per_magnetic_atom": 26}, {"order": "spins opposed in 2/3 of the Mn–Mn pairs at 7.89 Å and 1/3 at 8.57 Å", "energy_meV_per_magnetic_atom": 54}]}, "ground_state": {"method": "r²SCAN+rVV10", "program": "dft", "energy_above_hull_meV_per_atom": 55}, "notes_on_the_results": {"notes": ["By their coarse meshes of k-points, the list's energies can be several meV off.", "The magnetic order is undecided, since the lowest states are too close to rank with confidence. One of them has opposed spins and no net moment, and the values are for another.", "This is the lowest state found from seven collinear starts. The list's distances and energies, per Mn, are from rougher runs with fewer k-points, on the structure relaxed from parallel spins. With the full k-points, and relaxed only where that promised a gain, the best other state lies 1.7 meV per Mn higher. The list leaves out further states, from +56 up.", "The Mn ions lie on a symmetry axis and, by a rough count from the net moment, may have their d level partly filled. Uniform strains that split it led to no clearly lower state, but no run started from a Jahn–Teller distortion that alternates from ion to ion. So r²SCAN+rVV10 could have missed a gap that needs such a distortion, or an order of the orbitals or charges.", "The ground state's Fermi level lies about 0.2 eV below a gap of about 1.6 eV, with 1 hole between them for every 16 atoms. It is a half-metal, with its gap in the minority spin."]}}